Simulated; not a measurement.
{"formula": "NaLa6OsI12", "space_group": "R-3", "property": "surface energy and band edges", "of": {"face": "(1 0 -1 0)", "termination": "I, with I at 1.10 Å, I at 1.83 Å, La at 2.12 Å, I at 2.55 Å, La at 2.76 Å, I at 3.29 Å, I at 3.67 Å, La at 3.75 Å and NaOs at 4.38 Å beneath it as cut"}, "method": {"name": "r²SCAN+rVV10 on a slab", "program": "dft", "known_error": "We haven't tested such a face's values against measurement."}, "notes": ["The slab was started in the crystal's magnetic order, and no other was tried at the face.", "The surface stress is rough: in our test on one face of a metal, it went from 0.8 to 1.9 N/m with the mesh and the thickness.", "The cut isn't flat, but goes round some atoms.", "The cut breaks 4.5 La–I (3.39 Å) bonds per nm², for the two new faces together.", "The slab's atoms weren't shaken in DFT, so any distortion that orders the orbitals at the face may have been missed. In our tests with a U on six faces whose ions have a choice of orbitals, shaking lowered two surface energies, by 12 and 23%.", "The remaining notes are on the crystal's structure and ground state.", "With spin–orbit coupling a gap in r²SCAN+rVV10 is usually too narrow, so it needn't be nearer the real one than the gap without.", "r²SCAN+rVV10 can choose the wrong magnetic order, or give one to a crystal that really has none."], "caution": "Some of these results are doubtful; see the notes after them.", "values": {"surface_energy_J_per_m2": 0.24, "ionisation_energy_eV": null, "electron_affinity_eV": null, "highest_filled_level_of_the_slab_below_the_vacuum_eV": 4.38, "tensile_surface_stress_averaged_over_directions_N_per_m": -0.1, "outer_atoms_move_out_from_slab_middle_A": {"I": -0.01}}, "structure": {"cell": {"a": 16.133, "c": 11}, "sites": [["Na", "3a", 0, 0, 0], ["La", "18f", 0.0455, 0.1621, 0.3481], ["Os", "3b", 0, 0, 0.5], ["I", "18f", 0.0196, 0.5883, 0.1653], ["I", "18f", 0.0515, 0.1829, 0.8368]], "relaxed_in": "r²SCAN+rVV10", "starting_structure": "a measured one from the Crystallography Open Database", "slab": {"atoms": 120, "thickness_A": 14.0, "surface_cell": {"a": 16.13, "b": 22.0, "gamma": 90.0}}}, "ground_state": {"method": "r²SCAN+rVV10", "program": "dft", "energy_above_hull_meV_per_atom": 0, "magnetic_order": "antiferromagnetic"}, "notes_on_the_results": {"notes": ["A thicker slab gave no result, so no band edges are given, and its other values are from one thin slab alone. A run needed more time or memory than it was given.", "The values leave out spin–orbit coupling, which takes the crystal's gap from 0.83 to 0.68 eV, and can move both band edges.", "The slab is bare and stoichiometric. A learned potential (PET-OMat) chose its cut and starting positions, from which r²SCAN+rVV10 relaxed it. A reconstruction may have been missed.", "The remaining notes are on the crystal's structure and ground state.", "The ground state's band edges weren't searched for again with spin–orbit coupling, so its gap with that may be too wide.", "Where a spin is spread over several atoms, as here, the gap in r²SCAN+rVV10 was typically about half of HSE06's in our tests."]}, "run_times": {"this_property": ["The learned potential PET-OMat, first guess at the structure, which DFT may not use (40 atoms): 10 s on 4 vCPUs (Intel Xeon).", "The learned potential PET-OMat, screening and relaxations of candidate slabs, 5 runs: from 10 s (at most 96 atoms) to 5.8 min (at most 135 atoms, 7 faces) on 16 vCPUs, summing to 15 min.", "r²SCAN+rVV10 relaxation in a fixed cell, 9 runs (spin-polarised, cell with vacuum): from 3.0 min (120 atoms, 4 k-points, 4 steps) to 15 min (120 atoms, 2 k-points, 8 steps) on 32 vCPUs, summing to 81 min.", "r²SCAN+rVV10 single point, 8 runs (spin-polarised): from 47 s (40 atoms, 24 k-points) to 14 min (80 atoms, 6 k-points, cell with vacuum) on 16 vCPUs, summing to 33 min.", "r²SCAN+rVV10 single point, 5 runs (120 atoms, spin-polarised, cell with vacuum): from 4.5 min (6 k-points) to 20 min (20 k-points) on 32 vCPUs, summing to 49 min.", "r²SCAN+rVV10 single point with band energies, 2 runs (120 atoms, 6 k-points, bands at 14 k-points, spin-polarised, cell with vacuum): 8.5 to 27 min each on 32 vCPUs.", "r²SCAN+rVV10 single point with band energies, 2 runs (40 atoms, bands at 1 k-point, spin-polarised): 20 s (4 k-points) and 27 s (3×3×3 k-mesh) on 16 vCPUs (AMD EPYC).", "HSE06 single point with band energies, 2 runs (40 atoms, 4 k-points, bands at 3 k-points, spin-polarised): 2.7 to 3.7 min each on 32 vCPUs (AMD EPYC).", "PBEsol+U single point, 4 runs (40 atoms, 4 k-points, spin-polarised): 22 to 48 s each on 4 vCPUs (AMD EPYC), summing to 2.3 min.", "PBEsol+U search for the lowest filling of the orbitals (40 atoms, 4 k-points, spin-polarised, light settings): 91 s on 4 vCPUs (AMD EPYC).", "HSE06 single point, out of memory, 2 runs (80 atoms, 2 k-points, spin-polarised, cell with vacuum): 14 to 23 s each on 16 vCPUs (AMD EPYC).", "r²SCAN+rVV10 single point, out of memory (200 atoms, 4 k-points, spin-polarised, cell with vacuum): 18 s on 16 vCPUs (Intel Xeon).", "Together these used 105 vCPU-hours.", "These runs were for 4 cuts of its faces together."]}}